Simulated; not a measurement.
{"formula": "Ba5Pt2O9", "space_group": "P321", "property": "pair of antisites", "of": {"defect": "Ba and Pt on each other's sites", "charge": 0}, "method": {"name": "r²SCAN supercell, relaxed in a fixed cell", "program": "dft", "known_error": "It wasn't checked against measurement; in seven tests a larger cell changed it by up to 0.34 eV, and may change it by more where the two atoms aren't neighbours or leave their sites."}, "notes": ["Two nearby atoms of unlike elements, from among Ba and Pt, were exchanged in a supercell of 96 atoms that repeats every 10.2 Å, and all atoms were relaxed in the fixed cell.", "Only the neutral defect was calculated, though in a crystal with a gap a charged one may cost less.", "An element's sites are numbered in the order in which the structure lists them.", "The values leave out spin–orbit coupling.", "The remaining notes are on the crystal's structure and ground state.", "In our tests on compounds of Rh, Ir, Pd, Pt or Au with oxygen or a halogen, the gap in r²SCAN was typically 30 to 50% narrower than HSE06's, which may itself be too wide.", "With spin–orbit coupling a gap in r²SCAN is usually too narrow, so it needn't be nearer the real one than the gap without."], "caution": "The crystal's structure or ground state is in some doubt; see the notes after the results.", "structure": {"cell": {"a": 10.189, "c": 8.925}, "sites": [["Ba", "1a", 0, 0, 0], ["Ba", "2d", "1/3", "2/3", 0.2466], ["Ba", "3e", 0.6339, 0, 0], ["Ba", "3f", 0.6698, 0, 0.5], ["Ba", "6g", 0.0314, 0.3346, 0.7361], ["Pt", "2c", 0, 0, 0.3458], ["Pt", "2d", "1/3", "2/3", 0.5912], ["Pt", "2d", "1/3", "2/3", 0.9001], ["O", "3f", 0.1484, 0, 0.5], ["O", "6g", 0.0069, 0.8329, 0.2215], ["O", "6g", 0.1719, 0.6497, 0.7458], ["O", "6g", 0.1755, 0.4897, 0.0251], ["O", "6g", 0.1764, 0.4939, 0.4663]], "relaxed_in": "r²SCAN", "starting_structure": "a calculated one from the Materials Project"}, "values": {"energy_to_exchange_two_nearby_atoms_eV": 0.13}, "ground_state": {"method": "r²SCAN", "program": "dft", "energy_above_hull_meV_per_atom": 0, "magnetic_order": "none"}, "notes_on_the_results": {"notes": ["The cheapest pair that stays exchanged is Ba2–Pt2 (3.08 Å), whose exchange takes 0.13 eV.", "The mean distance to the atoms that were nearest to each site goes from 2.60 to 2.05 Å with Pt on Ba2's site and from 2.05 to 2.60 Å with Ba on Pt2's site. The distances that shorten by 0.4 Å or more, to under 3.6 Å, are 6 O–Pt from 2.60 to 2.05 Å, 3 Ba–O from 5.02 to 2.84 Å, 3 Ba–O from 5.03 to 2.94 Å, 3 O–O from 3.94 to 2.96 Å, 3 O–O from 4.92 to 2.98 Å, 3 O–O from 4.83 to 3.08 Å and 3 more, which may include new bonds. Besides, 3 O move by 2.2 Å.", "The crystal's gap in r²SCAN is 2.40 eV, and the swap leaves no level deep in it, and no free electrons or holes.", "A learned potential (PET-OMat) gave DFT its first guesses, and found no other low minimum by pushing the atoms around this pair, leaving aside any in which it goes back. Also relaxed: Ba5–Pt1 (4.77 Å), 6.60 eV higher. Ba5–Pt1 (3.34 Å) doesn't count, since in that potential one of the two atoms goes back to its own site. Further pairs were relaxed only with that potential, which puts Ba2–Pt3 (3.09 Å), Ba3–Pt1 (4.84 Å), Ba2–Pt1 (5.95 Å) and 11 more higher, though it can misrank them.", "The remaining notes are on the crystal's structure and ground state.", "The ground state's band edges weren't searched for again with spin–orbit coupling, so its gap with that may be too wide."]}, "run_times": {"this_property": ["The learned potential PET-OMat, relaxations of a supercell with an antisite pair, 2 runs (96 atoms): 91 s (1 defect position) and 2.3 min (16 defect positions) on 16 vCPUs (AMD EPYC).", "r²SCAN relaxation in a fixed cell, 5 runs (96 atoms, 9 k-points): from 5.4 min (5 steps) to 52 min (spin-polarised, 9 steps) on 16 vCPUs, summing to 1.7 h.", "r²SCAN single point, 7 runs: from 39 s (48 atoms, 36 k-points) to 25 min (96 atoms, 18 k-points, spin-polarised) on 16 vCPUs, summing to 48 min.", "r²SCAN single point (48 atoms, 18 k-points): 99 s on 4 vCPUs (Intel Xeon).", "Together these used 41 vCPU-hours.", "Its runs, timed or not, include those on the perfect crystal."]}}